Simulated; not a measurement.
{"formula": "BaCO3", "space_group": "Pmmn", "property": "point defect", "of": {"defect": "interstitial H"}, "method": {"name": "r²SCAN supercell at one k-point, searched from several starting structures in PBEsol, relaxed in VASP, given its energies by single points in our DFT code, corrected for its size, and set against HSE06's band edges", "program": "VASP 6.6.1 for the supercells' structures, with our DFT code for their energies, our DFT code for the band edges and the permittivity, and pydefect 0.10.1 for the correction", "known_error": "Hydrogen's levels were 0.07 eV from measured ones on average in eight semiconductors, though in wide gaps it came out deep where a shallow state is also seen; formation energies were 0.5 eV off for Schottky and Frenkel pairs, nearly all in halides, and a like calculation of neutral oxygen vacancies was 0.8 eV off. All those tests but the oxygen vacancies' had VASP's energies for the supercells, and not our DFT code's. The cells weren't relaxed again in our DFT code, which would usually change the energies only slightly."}, "notes": ["Charges from +1 to −1 were calculated, in a supercell of 80 atoms whose images lie 10.8 Å apart. There, at one mean-value k-point, away from Γ, VASP relaxed twelve defect structures with PBEsol, and then, with r²SCAN, the best at each charge that the defect held. A relaxation stops, often at its first step in the second functional, once it is predicted to gain under 4 meV more in the first or 8 meV in the second, and that gain is counted. One that runs out of steps may have up to 50 meV left. The size correction (after Kumagai and Oba) uses a static permittivity of 10.7 to 15.8 by axis.", "Only its likeliest places were calculated, so a lower one may have been missed. Only the nearest neighbours are listed, so longer bonds may be left out. HSE06 often makes so wide a gap too narrow, by a few tenths of an eV or, in the widest, by over 2 eV, so levels may lie further from one edge or both than is given, and one just inside the true gap may be missed. The edges' error also passes into the formation energies of charged states, and of those with a shallow or localised carrier.", "The remaining notes are on the crystal's structure and ground state.", "The gap in r²SCAN is typically 20 to 30% too narrow, by our tests."], "values": {"host_band_gap_eV": 6.47, "stable_charges": [1, -1], "transition_levels": [{"charges": "+1/-1", "above_valence_band_eV": 3.5, "below_conduction_band_eV": 2.97}], "formation_energy_with_fermi_level_at_valence_band_top_eV": {"+1": -1.36, "-1": 5.64}, "formation_energy_with_fermi_level_in_mid_gap_eV": 1.88, "growth_for_these_energies": {"favours_the_defect": "most", "chemical_potentials_from_elements_at_0_K_eV": {"H": -0.71}, "in_equilibrium_with": ["H₂ gas at 1000 K and 1 bar"]}}, "structure": {"origin_choice": 2, "cell": {"a": 5.188, "b": 5.539, "c": 4.627}, "sites": [["Ba", "2a", 0.25, 0.25, 0.1226], ["C", "2b", 0.25, 0.75, 0.4952], ["O", "2b", 0.25, 0.75, 0.216], ["O", "4e", 0.25, 0.5486, 0.6342]], "relaxed_in": "r²SCAN", "starting_structure": "a calculated one from the Materials Cloud three-dimensional crystals database, as copied in the data set Massive Atomic Diversity"}, "ground_state": {"method": "r²SCAN", "program": "our DFT code", "energy_above_hull_meV_per_atom": 47, "magnetic_order": "none"}, "notes_on_the_results": {"notes": ["Aligned by the mean electrostatic potential, HSE06's valence-band top lies 0.89 eV below r²SCAN's, and its conduction-band bottom 0.40 eV above r²SCAN's, whose gap is 5.19 eV with the supercell's settings. Unless it is said below, a deep level stays put while those edges move, so its depth changes by that edge's shift.", "The formation energies and levels are from single points in our DFT code with r²SCAN, at the same k-point, on the structures that VASP relaxed: the perfect cell's and the defect's at charges of +1, 0 and −1. The elements' energies are our DFT code's too, as the chemical potentials are. The structures, the spins and the orbitals that decide which states count are VASP's. So are r²SCAN's own gap and band edges above.", "The level (+1/−1) takes more than one electron at once (negative U), and there the charge 0 lies 1.35 eV higher.", "At a charge of +1, it has 1 O at 1.01 Å. At a charge of −1, it has 1 C at 1.11 Å.", "With the Fermi level at the valence-band top, the formation energy is 3.49 eV at a charge of 0. By these runs that charge is never stable.", "H₂ is taken as no richer than at 1000 K and 1 bar, and all else is at 0 K. Steam and hydrogen's other gaseous compounds are counted only as solids at 0 K, so in a crystal that hydrogen reduces easily the true formation energy is higher. With the Fermi level less than 1.36 eV above the valence-band top, or less than 0.83 eV below the conduction-band bottom, its energy is below zero, so it would form until it had pushed the Fermi level back.", "The remaining notes are on the crystal's structure and ground state.", "The crystal lies 47 meV per atom above another structure of this formula, a measured one (COD 9013804) in space group Pnma."]}, "run_times": {"this_property": ["Our DFT code, r²SCAN single point (10 atoms, 72 k-points): 6 s on 4 vCPUs (AMD EPYC).", "Our DFT code, HSE06 single point with band energies (10 atoms, 36 k-points, bands at 4 k-points): 25 s on 16 vCPUs (AMD EPYC).", "Our DFT code, r²SCAN single point with band energies (10 atoms, 192 k-points, bands at 4 k-points): 10 s on 4 vCPUs (AMD EPYC).", "Our DFT code, r²SCAN DFPT Γ-point phonons, permittivity and Born charges with their ground state (10 atoms, 72 k-points, further k-points of its own for the field's response): 20 s on 16 vCPUs (AMD EPYC).", "pydefect, finite-size charge corrections, 13 runs: 2 to 3 s each on 4 vCPUs (AMD EPYC), summing to 30 s.", "Our DFT code, r²SCAN single point, 4 runs (1 k-point): from 24 s (81 atoms, charged cell) to 53 s (81 atoms, spin-polarised) on 4 vCPUs (Intel Xeon), summing to 2.2 min.", "Its runs, timed or not, include those on the perfect crystal, and any on an element, but not those behind its hull of competing phases."]}}